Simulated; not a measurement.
{"formula": "Sc4SnC2S", "space_group": "P-6m2", "property": "electric field gradients and quadrupole couplings", "method": {"name": "r²SCAN", "program": "dft", "known_error": "In our tests on 74 crystals, 83 quadrupole couplings of various elements lay typically 10% from the measured ones, and within 25% four times in five, though small ones can be far off."}, "notes": ["The gradients are for atoms at rest. Vzz is the tensor's principal value of largest size. A coupling is the size of eQVzz/h, for the isotope's tabulated quadrupole moment Q (Stone, IAEA, INDC(NDS)-0833, 2021). A site's number counts its element's sites in the structure's order.", "Spin–orbit coupling is left out, which can move the gradients at and beside Sn. In our tests it moved some heavy elements' by next to nothing, and Bi's in Bi₂Se₃ by over half."], "caution": "Some of these results are doubtful; see the notes after them.", "values": {"sites": {"Sc1": {"Vzz_1e21_V_per_m2": -0.06, "asymmetry": 0.0, "Vzz_axis": "along c", "isotope": "45Sc", "quadrupole_coupling_size_MHz": 0.331, "highest_NQR_line_MHz": 0.071}, "Sc2": {"Vzz_1e21_V_per_m2": 1.45, "asymmetry": 0.0, "Vzz_axis": "along c", "isotope": "45Sc", "quadrupole_coupling_size_MHz": 7.7, "highest_NQR_line_MHz": 1.65}, "Sn": {"Vzz_1e21_V_per_m2": -38.2, "asymmetry": 0.0}, "C": {"Vzz_1e21_V_per_m2": 0.41, "asymmetry": 0.0}, "S": {"Vzz_1e21_V_per_m2": 2.3, "asymmetry": 0.0, "isotope": "33S", "quadrupole_coupling_size_MHz": 3.86, "highest_NQR_line_MHz": 1.93}}}, "structure": {"cell": {"a": 3.413, "c": 13.357}, "sites": [["Sc", "2g", 0, 0, 0.3682], ["Sc", "2h", "1/3", "2/3", 0.1864], ["Sn", "1a", 0, 0, 0], ["C", "2i", "2/3", "1/3", 0.275], ["S", "1d", "1/3", "2/3", 0.5]], "relaxed_in": "r²SCAN", "starting_structure": "a calculated one from the Open Quantum Materials Database"}, "ground_state": {"method": "r²SCAN", "program": "dft", "energy_above_hull_meV_per_atom": 5, "magnetic_order": "none"}, "notes_on_the_results": {"notes": ["At Sn, C and S, a coarser mesh of k-points may change the gradient by up to a quarter, or by 0.04 × 10²¹ V/m² where it is small."]}, "run_times": {"this_property": ["r²SCAN single point with electric field gradients (8 atoms, 3,456 k-points): 14 s on 16 vCPUs (AMD EPYC).", "r²SCAN single point with electric field gradients (8 atoms, 1,805 k-points): 22 s on 4 vCPUs (AMD EPYC).", "Together these used 5.2 vCPU-minutes."]}}